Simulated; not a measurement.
{"formula": "Sc2RhGa", "space_group": "P4/mmm", "property": "optical response and colour of a metal", "method": {"name": "r²SCAN", "program": "dft", "known_error": "In our tests on 21 metals, its reflectance near 633 nm missed the measured one by 4 percentage points in the median, but by 19 to 28 in copper, TiN and AuAl₂, and in an earlier test by 38 in VN."}, "notes": ["The spectrum is that of independent particles, without local fields or spin–orbit coupling. The free electrons' damping isn't calculated, but taken as 0.1 eV. The transitions between bands are smeared by 0.1 eV, and their lifetimes, which would smooth peaks and dips, are left out.", "A reflectance is a flat surface's at normal incidence, and the colour is that of its mirror reflection in daylight. They and ε are means over polarisations. The film is free-standing and has that mean ε, and the sunlight is AM1.5G. The sphere is far smaller than the wavelength, and a value for a range is a mean over photon energy.", "The lowest plasmon is taken as the first energy at which ε₁ rises through zero with an ε₂ under 2, or under 5 if that zero is sharp. The strongest peak of energy loss can lie far higher. Over 8 eV ε₁ often grazes zero, so the plasmon can be many eV wide, and another zero could have counted. Its energy hasn't been tested against measurement."], "caution": "The crystal's structure or ground state is in some doubt; see the notes after the results.", "values": {"unscreened_plasma_energy_of_free_electrons_eV": 4.98, "polarisation_of_plasmon_and_onset": "none, as they are those of the mean ε", "lowest_plasmon_eV": 13.88, "interband_onset_eV": null, "reflectance_percent": {"450 nm": 43, "550 nm": 44, "633 nm": 50, "650 nm": 51}, "permittivity_at_633_nm": {"ε1": -0.9, "ε2": 14}, "interband_ε2": {"0.5 eV": 58, "0.75 eV": 37, "1 eV": 17, "1.25 eV": 14, "1.5 eV": 18, "2 eV": 13, "3 eV": 12, "5 eV": 11}, "plasmonic_quality_−ε1/ε2_at_633_nm": 0.06, "colour_CIELAB": {"L*": 73, "a*": 3, "b*": 3, "C*": 4}, "sunlight_absorbed_by_an_opaque_piece_percent": 45, "daylight_through_a_10_nm_film_percent": 33, "width_of_hyperbolic_range_eV": 0.0, "absorption_of_a_small_sphere_in_water_um2_per_um3": {"400 to 700 nm": 17, "700 to 1350 nm": 7.5}, "mean_interband_ε2_from_800_to_2500_nm": 28}, "structure": {"cell": {"a": 4.602, "c": 3.322}, "sites": [["Sc", "2e", 0, 0.5, 0.5], ["Rh", "1a", 0, 0, 0], ["Ga", "1c", 0.5, 0.5, 0]], "relaxed_in": "r²SCAN", "starting_structure": "a calculated one from the Alexandria database"}, "ground_state": {"method": "r²SCAN", "program": "dft", "energy_above_hull_meV_per_atom": 45, "magnetic_order": "none"}, "notes_on_the_results": {"notes": ["The mean ε₁ first rises through zero at 2.03 eV, but with an ε₂ of 13 that is too damped to count as a plasmon. The lowest zero that is sharp, or has little loss, is the plasmon at 13.88 eV.", "Up to 8 eV, the mean ε₂ of the transitions between bands has local peaks of 65 at 0.6 eV, 18 at 1.6 eV and 15 at 3.7 eV. It is already over 1 at 0.3 eV, the lowest energy that is looked at, so no onset is given. A clear window, in which it stays under 1 just above the plasmon, is looked for only where the plasmon lies under 5 eV.", "At 633 nm, by axis, ε is −2.5 + 14i across c and 2.3 + 14i along c. Depending on the polarisation, it reflects 52% across c and 46% along c, a contrast of 7 points by the unrounded values.", "The absorption of a small sphere of it in water has no strong, clear peak between 0.5 and 5 eV, but rises to 49 μm² per μm³ by 5 eV. The sphere's plasmon needs ε₁ near −3.5 and a small ε₂.", "From 1.51 eV to 2.12 eV, ε₁ is negative for one polarisation and positive for another, and that is the widest of several such stretches. But to count as hyperbolic it has to be larger in size than ε₂ in both, and no such range is 0.05 eV wide. Within that stretch it comes nearest at 1.82 eV, where ε is −3.0 + 17i across c and 2.7 + 15i along c.", "The remaining notes are on the crystal's structure and ground state.", "Another structure of this formula, one from Alexandria in space group P4/mmm too but with its atoms arranged differently, lies 21 meV per atom below the crystal."]}, "run_times": {"this_property": ["r²SCAN single point with independent-particle optics (4 atoms, 800 k-points, 200-point k-mesh for the optics, 64 bands, k·p interpolation between the k-points): 63 s on 4 vCPUs (Intel Xeon)."]}}